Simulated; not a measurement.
{"formula": "TlPb2NpBr8", "space_group": "P2/m", "property": "effective masses", "method": {"name": "r²SCAN+rVV10 without spin–orbit coupling or phonons, as the bare bands' conductivity masses, averaged over each edge's carriers at 300 K", "program": "The DFT code and BoltzTraP2 26.3.1"}, "notes": ["A carrier's mass is the harmonic mean over directions.", "The distance to the next band is the least at one k-point, among the states within 0.1 eV of the edge.", "A density-of-states mass is that of one band with both spins which would hold as many carriers.", "The moments are held in their order, which a real crystal may have lost at 300 K. Another order, even of nearly the same energy, can halve or double a heavy mass.", "Values are capped at 50 mₑ. A heavier mass is only rough, and the interpolation's noise can make it far too light.", "In reality an actinide's 5f bands are much changed by spin–orbit coupling and by correlation, which are left out, so the figures for any edge that is made of them are only a rough guide.", "Coordinates of k are in the reciprocal axes of the conventional cell.", "The remaining notes are on the crystal's structure and ground state.", "A partly filled 5f shell has several states in r²SCAN, and a calculation can end in one that is up to 0.1 eV per atom above the lowest, with another gap and another ranking of the magnetic orders.", "The ground state's moments on neptunium are the spins alone, without the orbital moments that spin–orbit coupling brings. The real moments on neptunium, and their order, may be quite different, or they may vanish.", "r²SCAN puts the filled 5f levels of neptunium too high and the empty ones too low, so the real gap may be much wider than r²SCAN's, as it was by 1.5 to 2 eV in our tests of three dioxides.", "With spin–orbit coupling a gap in r²SCAN+rVV10 is usually too narrow, so it needn't be nearer the real one than the gap without.", "r²SCAN+rVV10 can choose the wrong magnetic order, or give one to a crystal that really has none."], "caution": "Some of these results are doubtful; see the notes after them.", "values": {"electron_mass_mₑ": 20, "electron_masses_by_direction_mₑ": {"along b": 12, "at 2° from the normal to the bc plane": 28, "at 2° from c": 34}, "electron_density_of_states_mass_mₑ": 5.9, "effective_density_of_conduction_states_at_300_K_per_cm3": 3.6e+20, "conduction_bottom_at": "near k = (0.14, 0, −0.16)", "distance_to_the_next_conduction_band_of_its_spin_eV": 0.07, "distance_to_the_conduction_bottom_of_the_other_spin_eV": 0.21, "hole_mass_mₑ": 13, "hole_masses_by_direction_mₑ": {"at 12° from [101]": 5.5, "at 13° from [10−1]": 21, "along b": "over 50"}, "hole_density_of_states_mass_mₑ": 8.6, "effective_density_of_valence_states_at_300_K_per_cm3": 6.3e+20, "valence_top_at": "zone-boundary point k = (0.5, 0.5, 0)", "distance_to_the_next_valence_band_of_its_spin_eV": 0.05, "distance_to_the_valence_top_of_the_other_spin_eV": 1.02}, "structure": {"cell": {"a": 6.912, "b": 9.102, "c": 7.038, "beta": 90.63}, "sites": [["Tl", "1a", 0, 0, 0], ["Pb", "2l", 0.5, 0.2465, 0.5], ["Np", "1b", 0, 0.5, 0], ["Br", "2m", 0.255, 0, 0.6208], ["Br", "2n", 0.234, 0.5, 0.6571], ["Br", "4o", 0.2595, 0.276, 0.1405]], "relaxed_in": "r²SCAN+rVV10", "starting_structure": "a calculated one from the Alexandria database"}, "ground_state": {"method": "r²SCAN+rVV10", "program": "dft", "energy_above_hull_meV_per_atom": 83, "magnetic_order": "ferromagnetic", "kind_of_order_is_decided_in_this_method": false}, "notes_on_the_results": {"notes": ["Holes, whose edge lies at the zone-boundary point k = (0.5, 0.5, 0): 5.49 mₑ at 12° from [101], 21.1 at 13° from [10−1] and 220 along b, with a harmonic mean of 12.8. Their density-of-states mass, that of one band with both spins which would hold as many carriers as all their valleys do, is 8.58 mₑ. At the edge's own wavevector, the next band of its spin lies 0.14 eV lower. Among the states within 0.1 eV of the edge, that vertical distance falls to about 0.05 eV. The other spin's edge lies about 1.02 eV lower.", "HSE06 puts the conduction bottom near k = (0.33, 0, 0), so the electrons' masses may differ from these.", "The gap of these bands, 1.84 eV, is well under HSE06's, 3.11, so their edges may be other states than the real ones, or have other shapes.", "The remaining notes are on the crystal's structure and ground state.", "The magnetic order is undecided, since the lowest states are too close to rank with confidence."], "on_the_method": {"known_error": "We have no test on magnets or on bands as narrow as its electrons' and holes', whose masses depend strongly on the functional, and whose real carriers often hop as small polarons."}}, "run_times": {"this_property": ["r²SCAN+rVV10 single point with band energies, 6 runs (12 atoms, 96 k-points, spin-polarised): from 93 s (bands at 40 k-points) to 4.1 min (bands at 320 k-points) on 16 vCPUs, summing to 16 min.", "BoltzTraP2, band interpolation and Boltzmann transport (12 atoms, 9 bands, 498 irreducible k-points): 6 s on 4 vCPUs (AMD EPYC).", "Together these used 4.3 vCPU-hours."]}}